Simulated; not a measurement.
{"formula": "C8H34Co4N4O18P6", "space_group": "P-1", "property": "electric field gradients and quadrupole couplings", "method": {"name": "r²SCAN+rVV10", "program": "dft", "known_error": "In our tests on 74 crystals, none a known magnet or with a U, 83 quadrupole couplings lay typically 10% from the measured ones, but small ones can be far off, and in four salts with nearly degenerate d orbitals Fe's Mössbauer splittings were mostly 1.6 to 3 times too large."}, "notes": ["The gradients are for atoms at rest. Vzz is the tensor's principal value of largest size. A coupling is the size of eQVzz/h, for the isotope's tabulated quadrupole moment Q (Stone, IAEA, INDC(NDS)-0833, 2021). A site's number counts its element's sites in the structure's order.", "The gradients are those of the magnetic state, whose order, uneven filling of the orbitals or slight distortion can give a site a gradient or an asymmetry that the structure's symmetry forbids. Where it makes a site's atoms differ, the largest is given. An NQR line leaves out the hyperfine field of that order, which would split it.", "Our tests had no ²H, and no ¹⁴N in a molecule. Where water or a CH₃, NH₃ or NH₄ group turns, a measured coupling is an average, and can be far smaller.", "The remaining notes are on the crystal's structure and ground state.", "Without a U, the gap in r²SCAN+rVV10 of a compound with moments on an open d shell can be several times too narrow.", "r²SCAN+rVV10 can choose the wrong magnetic order, or give one to a crystal that really has none."], "caution": "Some of these results are doubtful; see the notes after them.", "values": {"sites": {"N1": {"Vzz_1e21_V_per_m2": 2.63, "asymmetry": 0.97, "isotope": "14N", "quadrupole_coupling_size_MHz": 1.3, "highest_NQR_line_MHz": 1.29}, "N2": {"Vzz_1e21_V_per_m2": -3.26, "asymmetry": 0.75, "isotope": "14N", "quadrupole_coupling_size_MHz": 1.61, "highest_NQR_line_MHz": 1.51}, "H1": {"Vzz_1e21_V_per_m2": 2.21, "asymmetry": 0.04, "isotope": "2H", "quadrupole_coupling_size_MHz": 0.152, "highest_NQR_line_MHz": 0.116}, "H2": {"Vzz_1e21_V_per_m2": 2.82, "asymmetry": 0.09, "isotope": "2H", "quadrupole_coupling_size_MHz": 0.195, "highest_NQR_line_MHz": 0.151}, "H3": {"Vzz_1e21_V_per_m2": 1.63, "asymmetry": 0.01, "isotope": "2H", "quadrupole_coupling_size_MHz": 0.113, "highest_NQR_line_MHz": 0.085}, "H4": {"Vzz_1e21_V_per_m2": 2.75, "asymmetry": 0.08, "isotope": "2H", "quadrupole_coupling_size_MHz": 0.19, "highest_NQR_line_MHz": 0.146}, "H5": {"Vzz_1e21_V_per_m2": 2.77, "asymmetry": 0.07, "isotope": "2H", "quadrupole_coupling_size_MHz": 0.192, "highest_NQR_line_MHz": 0.147}, "H6": {"Vzz_1e21_V_per_m2": 2.74, "asymmetry": 0.07, "isotope": "2H", "quadrupole_coupling_size_MHz": 0.189, "highest_NQR_line_MHz": 0.146}, "H7": {"Vzz_1e21_V_per_m2": 1.63, "asymmetry": 0.01, "isotope": "2H", "quadrupole_coupling_size_MHz": 0.113, "highest_NQR_line_MHz": 0.085}, "H8": {"Vzz_1e21_V_per_m2": 1.67, "asymmetry": 0.03, "isotope": "2H", "quadrupole_coupling_size_MHz": 0.115, "highest_NQR_line_MHz": 0.087}, "H9": {"Vzz_1e21_V_per_m2": 2.74, "asymmetry": 0.07, "isotope": "2H", "quadrupole_coupling_size_MHz": 0.189, "highest_NQR_line_MHz": 0.145}, "H10": {"Vzz_1e21_V_per_m2": 1.85, "asymmetry": 0.04, "isotope": "2H", "quadrupole_coupling_size_MHz": 0.128, "highest_NQR_line_MHz": 0.097}, "H11": {"Vzz_1e21_V_per_m2": 2.66, "asymmetry": 0.08, "isotope": "2H", "quadrupole_coupling_size_MHz": 0.184, "highest_NQR_line_MHz": 0.141}, "H12": {"Vzz_1e21_V_per_m2": 2.72, "asymmetry": 0.1, "isotope": "2H", "quadrupole_coupling_size_MHz": 0.188, "highest_NQR_line_MHz": 0.146}, "H13": {"Vzz_1e21_V_per_m2": 2.71, "asymmetry": 0.04, "isotope": "2H", "quadrupole_coupling_size_MHz": 0.187, "highest_NQR_line_MHz": 0.142}, "H14": {"Vzz_1e21_V_per_m2": 2.64, "asymmetry": 0.06, "isotope": "2H", "quadrupole_coupling_size_MHz": 0.183, "highest_NQR_line_MHz": 0.14}, "H15": {"Vzz_1e21_V_per_m2": 2.6, "asymmetry": 0.04, "isotope": "2H", "quadrupole_coupling_size_MHz": 0.179, "highest_NQR_line_MHz": 0.136}, "H16": {"Vzz_1e21_V_per_m2": 2.64, "asymmetry": 0.05, "isotope": "2H", "quadrupole_coupling_size_MHz": 0.182, "highest_NQR_line_MHz": 0.139}, "H17": {"Vzz_1e21_V_per_m2": 2.68, "asymmetry": 0.07, "isotope": "2H", "quadrupole_coupling_size_MHz": 0.185, "highest_NQR_line_MHz": 0.142}, "Co1": {"Vzz_1e21_V_per_m2": 3.29, "asymmetry": 0.54, "Vzz_axis": "at 49° to its shortest bond (to O)", "isotope": "59Co", "quadrupole_coupling_size_MHz": 33.4, "highest_NQR_line_MHz": 6.94}, "Co2": {"Vzz_1e21_V_per_m2": 3.24, "asymmetry": 0.22, "Vzz_axis": "at 48° to its shortest bond (to O)", "isotope": "59Co", "quadrupole_coupling_size_MHz": 32.9, "highest_NQR_line_MHz": 7.02}, "C1": {"Vzz_1e21_V_per_m2": 3.9, "asymmetry": 0.07}, "C2": {"Vzz_1e21_V_per_m2": 3.84, "asymmetry": 0.07}, "C3": {"Vzz_1e21_V_per_m2": 3.46, "asymmetry": 0.35}, "C4": {"Vzz_1e21_V_per_m2": 3.51, "asymmetry": 0.36}, "P1": {"Vzz_1e21_V_per_m2": 1.58, "asymmetry": 0.31}, "P2": {"Vzz_1e21_V_per_m2": -1.17, "asymmetry": 0.38}, "P3": {"Vzz_1e21_V_per_m2": -0.89, "asymmetry": 0.66}, "O1": {"Vzz_1e21_V_per_m2": 7.45, "asymmetry": 0.33, "isotope": "17O", "quadrupole_coupling_size_MHz": 4.61, "highest_NQR_line_MHz": 1.35}, "O2": {"Vzz_1e21_V_per_m2": 7.67, "asymmetry": 0.4, "isotope": "17O", "quadrupole_coupling_size_MHz": 4.75, "highest_NQR_line_MHz": 1.38}, "O3": {"Vzz_1e21_V_per_m2": 8.24, "asymmetry": 0.51, "isotope": "17O", "quadrupole_coupling_size_MHz": 5.1, "highest_NQR_line_MHz": 1.46}, "O4": {"Vzz_1e21_V_per_m2": 8.52, "asymmetry": 0.25, "isotope": "17O", "quadrupole_coupling_size_MHz": 5.27, "highest_NQR_line_MHz": 1.56}, "O5": {"Vzz_1e21_V_per_m2": 8.26, "asymmetry": 0.31, "isotope": "17O", "quadrupole_coupling_size_MHz": 5.11, "highest_NQR_line_MHz": 1.51}, "O6": {"Vzz_1e21_V_per_m2": 8.32, "asymmetry": 0.41, "isotope": "17O", "quadrupole_coupling_size_MHz": 5.15, "highest_NQR_line_MHz": 1.5}, "O7": {"Vzz_1e21_V_per_m2": 8.64, "asymmetry": 0.46, "isotope": "17O", "quadrupole_coupling_size_MHz": 5.35, "highest_NQR_line_MHz": 1.55}, "O8": {"Vzz_1e21_V_per_m2": 8.17, "asymmetry": 0.25, "isotope": "17O", "quadrupole_coupling_size_MHz": 5.05, "highest_NQR_line_MHz": 1.5}, "O9": {"Vzz_1e21_V_per_m2": 7.8, "asymmetry": 0.38, "isotope": "17O", "quadrupole_coupling_size_MHz": 4.83, "highest_NQR_line_MHz": 1.41}}}, "structure": {"cell": {"a": 7.608, "b": 8.712, "c": 11.851, "alpha": 75.55, "beta": 78.46, "gamma": 69.29}, "sites": [["N", "2i", 0.0527, 0.2241, 0.1778], ["N", "2i", 0.325, 0.013, 0.4637], ["H", "2i", 0.0228, 0.2363, 0.2658], ["H", "2i", 0.0263, 0.9935, 0.7764], ["H", "2i", 0.0591, 0.6279, 0.4452], ["H", "2i", 0.0788, 0.6808, 0.9764], ["H", "2i", 0.1124, 0.03, 0.0852], ["H", "2i", 0.123, 0.5328, 0.8849], ["H", "2i", 0.1456, 0.5309, 0.2588], ["H", "2i", 0.1326, 0.2248, 0.8168], ["H", "2i", 0.17, 0.2611, 0.1426], ["H", "2i", 0.1816, 0.0826, 0.4532], ["H", "2i", 0.2224, 0.9712, 0.2153], ["H", "2i", 0.2365, 0.6888, 0.8434], ["H", "2i", 0.2689, 0.8868, 0.6348], ["H", "2i", 0.2956, 0.086, 0.6236], ["H", "2i", 0.3529, 0.9028, 0.4347], ["H", "2i", 0.3905, 0.236, 0.4233], ["H", "2i", 0.4262, 0.1393, 0.3017], ["Co", "2i", 0.4653, 0.388, 0.6623], ["Co", "2i", 0.4752, 0.7623, 0.9857], ["C", "2i", 0.0934, 0.0452, 0.1756], ["C", "2i", 0.1075, 0.6615, 0.8865], ["C", "2i", 0.3505, 0.9699, 0.5901], ["C", "2i", 0.4431, 0.1165, 0.394], ["P", "2i", 0.1554, 0.6514, 0.5262], ["P", "2i", 0.3198, 0.5141, 0.1866], ["P", "2i", 0.3131, 0.1352, 0.8524], ["O", "2i", 0.0195, 0.7931, 0.585], ["O", "2i", 0.2144, 0.4849, 0.6125], ["O", "2i", 0.2975, 0.6844, 0.1059], ["O", "2i", 0.3277, 0.6994, 0.456], ["O", "2i", 0.3209, 0.205, 0.9568], ["O", "2i", 0.3221, 0.9522, 0.8835], ["O", "2i", 0.3435, 0.3753, 0.1219], ["O", "2i", 0.475, 0.4633, 0.2659], ["O", "2i", 0.4599, 0.1659, 0.7478]], "relaxed_in": "r²SCAN+rVV10", "starting_structure": "a measured one from the Crystallography Open Database"}, "ground_state": {"method": "r²SCAN+rVV10", "program": "dft", "energy_above_hull_meV_per_atom": 114, "magnetic_order": "antiferromagnetic", "kind_of_order_is_decided_in_this_method": false}, "notes_on_the_results": {"notes": ["By Löwdin's projections, Co1's d orbitals hold 7.28 electrons, and dxy + dx²−y² − (dxz + dyz)/2 − dz² is +0.06, with z along the axis of Vzz; Co2's d orbitals hold 7.26 electrons, and dxy + dx²−y² − (dxz + dyz)/2 − dz² is +0.06, with z along the axis of Vzz. These counts move charge from anions to cations, so they compare only between sites with like neighbours, and to about 0.03 electron. A positive imbalance makes Vzz more positive, but uneven p orbitals, which aren't counted, often outweigh it.", "Where the asymmetry is near 1, Vzz's sign and axis say little.", "The remaining notes are on the crystal's structure and ground state.", "The magnetic order is undecided, since the lowest states are too close to rank with confidence.", "The gap depends on the order: in r²SCAN+rVV10 and on the same k-points, another state, with a net moment of 3.0 μB per formula unit, has a gap that is 0.09 eV narrower."]}, "run_times": {"this_property": ["r²SCAN+rVV10 single point with electric field gradients (74 atoms, 60 k-points, spin-polarised): 3.0 min on 16 vCPUs (AMD EPYC).", "r²SCAN+rVV10 single point (74 atoms, 60 k-points, spin-polarised): 5.6 min on 16 vCPUs (Intel Xeon).", "Together these used 2.3 vCPU-hours."]}}